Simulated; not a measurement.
{"material": "amorphous Hf₄₈Y₂₀Al₁₇La₁₅ oxynitride with 50% N", "nominal_atomic_percent": {"Al": 7.11, "Hf": 20.07, "La": 6.27, "N": 29.1, "O": 29.1, "Y": 8.36}, "how_its_cells_were_made": "The learned potential PET-MAD-S 1.6 cooled 6 melts of about 99 atoms (starting temperature 4500 K) at 98 to 300 K/ps, with its pressure corrected to DFT's, to 45% of their starting temperature, and then to 300 K in a few ps. VASP, in r²SCAN+rVV10 without spin, then relaxed each glass's atoms and volume at 0 K. Springs kept the hot anions from pairing. So fast a quench leaves more disorder than a real glass has, and the composition may really crystallise or unmix.", "cell": "Number 4 of 6. One cell's values scatter about the glass's.", "atoms_in_the_cell": {"Al": 7, "Hf": 20, "La": 6, "N": 29, "O": 28, "Y": 8}, "structure": {"method": "A learned potential's quench, last relaxed in r²SCAN+rVV10 by our DFT code.", "cubic_cell_side_angstrom": 11.255, "positions_angstrom": {"Al": [[7.28, 6.33, 0.7], [6.51, 9.35, 0.22], [1.05, 4.37, 6.94], [8.45, 2.39, 3.48], [10.79, 6.44, 5.83], [4.44, 11.15, 7.02], [7.42, 0.76, 10.02]], "Hf": [[1.81, 6.33, 10.07], [2.48, 5.65, 4.26], [8.62, 4.74, 5.93], [2.5, 3.39, 1.68], [4.81, 4.56, 10.16], [7.24, 10.2, 7.93], [4.07, 3.35, 6.33], [9.02, 10.25, 3.03], [1.68, 0.84, 6.71], [1.61, 2.97, 9.91], [6.79, 0.53, 1.84], [0.82, 9.33, 2.9], [3.7, 1.01, 3.73], [9.05, 7.87, 7.81], [3.31, 10.47, 1.15], [3.33, 9.2, 4.75], [1.36, 10.55, 9.46], [10.57, 9.98, 5.91], [7.61, 3.18, 0.3], [6.57, 2.78, 8.22]], "La": [[10.58, 8.4, 0.11], [4.71, 8.33, 9.37], [9.91, 1.84, 7.58], [9.77, 5.1, 9.39], [4.39, 7.27, 1.81], [5.82, 4.46, 3.67]], "N": [[2.08, 2.92, 6.25], [3.45, 3.11, 10.77], [9.52, 3.52, 11.09], [4.94, 2.34, 4.71], [7.8, 1.04, 8.14], [3.25, 11.17, 5.6], [7.03, 8.11, 7.84], [9.57, 6.05, 7.19], [6.45, 10.45, 9.9], [6.28, 2.31, 10.12], [4.72, 0.63, 1.9], [0.83, 3.07, 0.51], [6.54, 4.89, 11.15], [5.97, 10.34, 6.41], [3.79, 6.31, 10.47], [4.62, 9.21, 0.4], [7.52, 9.8, 1.7], [9.07, 9.18, 4.7], [4.93, 1.65, 7.53], [8.2, 1.05, 0.37], [11.14, 0.79, 5.73], [7.95, 2.99, 5.12], [2.15, 1.98, 3.04], [1.12, 4.72, 8.82], [1.61, 8.23, 9.4], [4.17, 5.11, 5.24], [1.06, 1.34, 8.71], [7.89, 0.62, 3.55], [1.27, 5.94, 5.95]], "O": [[2.55, 0.21, 10.87], [7.25, 6.06, 5.09], [6.55, 6.49, 2.35], [3.57, 10.61, 8.51], [5.08, 4.3, 8.14], [9.49, 7.41, 9.64], [10.82, 8.06, 6.58], [2.52, 7.52, 3.53], [0.97, 10.18, 7.45], [1.65, 9.09, 1.13], [10.04, 2.7, 2.78], [11.0, 10.67, 10.6], [0.4, 6.21, 0.2], [9.29, 9.98, 7.54], [6.74, 7.69, 11.01], [1.12, 9.22, 4.93], [10.69, 3.73, 6.29], [2.75, 10.34, 3.11], [8.28, 3.83, 7.84], [3.71, 4.95, 2.39], [3.77, 8.23, 6.53], [5.01, 8.55, 3.98], [10.39, 8.31, 2.47], [9.88, 5.77, 4.43], [8.96, 6.22, 1.29], [7.21, 2.9, 2.27], [1.17, 4.51, 3.04], [10.88, 10.95, 2.46]], "Y": [[8.53, 7.15, 3.38], [5.95, 7.83, 5.87], [0.41, 2.66, 4.34], [6.68, 1.1, 5.45], [1.67, 8.05, 7.17], [4.4, 1.01, 9.87], [10.65, 4.69, 1.54], [10.48, 1.34, 0.71]]}}, "density": {"method": "The volume that VASP's r²SCAN+rVV10 gave after the learned potential's quench.", "known_error": "It was 4% from the measured density (root mean square) in 45 oxide glasses and dense films.", "g_per_cm3": 7.17}, "thermal_conductivity": {"method": "Calculated by the harmonic theory of Allen and Feldman, in r²SCAN+rVV10 without spin, by our plane-wave PAW DFT code. That relaxed the cell's atoms again at its volume, to 0.003 eV/Å, and found its force constants by perturbation theory, at 500 eV and Γ. They were interpolated to 4×4×4 wavevectors, with the long-ranged forces of the Born charges. A mode's diffusivity sums its couplings to the others by the heat flux, and we gave that sum's delta function a Gaussian's standard deviation of 1.1 meV, which is four spacings of the lower half of the modes. The modes have Bose–Einstein statistics, and the structure is frozen at every temperature. Anharmonicity, the long free paths of sound waves, any electrons' heat and a film's interfaces are left out.", "known_error": "It usually reads low, and it failed its check on films. For about 55 bulk oxide glasses at room temperature, it gave a median 0.8 of the measured value, and 0.65 to 1.1 for eight in ten. About a quarter of those were measured as diffusivities, which we multiplied by our own heat capacities. For 19 oxide and nitride films the median was 0.8 too, but that range was 0.5 to 1.6, and it predicted the changes between one laboratory's films no better than assuming none. In–Zn and In–Ga–Zn oxides read 0.45 to 0.75, and no oxide of Hf or Zr could be checked. Other temperatures are nearly unchecked, and the cold values can be much lower still, as Si₃N₄'s was at 100 K.", "at_300_k_w_per_m_k": 0.69, "along_x_y_and_z_at_300_k_w_per_m_k": [0.673, 0.679, 0.717], "by_temperature_w_per_m_k": {"100 K": 0.37, "150 K": 0.485, "200 K": 0.575, "250 K": 0.641, "300 K": 0.69, "400 K": 0.751, "500 K": 0.786, "600 K": 0.807}}, "dielectric_response": {"method": "Perturbation theory in r²SCAN+rVV10 by our DFT code, on a shifted 2×2×2 mesh, with the ions' part from the harmonic modes at Γ. One soft mode can dominate that part in a cell.", "known_error": "These weren't themselves checked against measurements. In 356 oxide cells both constants were a median 2% above those of a method in VASP, whose static constant erred by about 25% against measured oxides. That one was 1.6 to 1.8 times too high for five of nine films with much La or Zr, and only 0.4 to 0.6 of the four highest measured constants, those of Nb₂O₅, SrTa₂O₆, LaLuO₃ and a bismuth borate.", "electronic_dielectric_constant": 5.14, "static_dielectric_constant": 20.3, "mean_born_charges_e": {"Al": 2.61, "Hf": 4.26, "La": 4.18, "N": -3.03, "O": -2.54, "Y": 3.84}}, "notes_on_the_results": {"remarks": ["1 of the 6 melts showed Bragg peaks at first, and ended amorphous only when cooled again, faster."]}, "run_times": ["r²SCAN+rVV10 relaxation, perturbation theory with a field and Allen–Feldman sums in our DFT code (98 atoms): 924 s on 16 vCPUs (AMD EPYC)."]}